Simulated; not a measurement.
{"film": "amorphous In–Ga–Zn oxide (In:Ga:Zn = 4:1:1)", "defect": "one H in an oxygen vacancy", "method": "Plane-wave PAW DFT in VASP 6.6.1, with the potentials In_d, Ga_d_GW, Zn, O and H, at 450 eV, in a periodic amorphous cell of about 72 metal atoms, made self-consistent at the one k-point (¼, ¼, ¼). Each run begins with a rough one in PBEsol, which in a charged cell gives a BRMIX warning, as it starts from neutral atoms. Every run is a single point at a structure that r²SCAN relaxed in our DFT code, in a cell that a learned potential had quenched. A defect's structure is a minimum from a search about one site. It needn't be the lowest there, nor its charge the stable one. The cell has one defect for about 100 O, and a uniform background cancels any charge. Its O are matched to the perfect film's by the least movement, which also names any vacant site, and a distance from the defect is from the nearest of that site and its H. r²SCAN and LAK are meta-GGAs, and HSE06 is a screened hybrid. A quadrupole coupling, as NMR sees it, is C_Q = eQV_zz/h, where V_zz is the largest principal value in size of the electric field gradient at the nucleus, with the atoms at rest and no spin. η is that tensor's asymmetry, from 0 to 1, and near 1 the sign of C_Q means little. Q is 2.85783 for ²H, −25.58 for ¹⁷O, 772 for ¹¹⁵In, 107 for ⁷¹Ga and 122 for ⁶⁷Zn, in mb (Pyykkö, Mol. Phys. 116, 1328, 2018), the last good to 8%. The cores are frozen, so their polarisation is left out. The atoms described are any H, any hydroxyl's O, the nearest metal to any H on metal and, where electrons are trapped, the nearby metal or pair of metals whose spheres gain most s electrons in r²SCAN. Beside an H, those must also match the metals that hold the electrons in our DFT code. If that leaves no O or no metal, the most changed one is added, which is that within 4 Å whose 1s level the defect moves most, up or down. In, Ga and Zn count as bonded to O within 2.65, 2.35 and 2.5 Å, and to H within 2.45, 2.2 and 2.25, and H to O within 1.3.", "film's_making": "The film is modelled by 7 cubic, periodic and stoichiometric cells of 174 atoms, with no surface and no hydrogen of their own. A learned potential cooled each from a melt, at 10 K/ps from 1,900 to 700 K, at no pressure. 1 more of this film's cells was dropped for beginning to crystallise. r²SCAN relaxed the cells to zero pressure, though a cube keeps a shear stress of about 1 GPa, and aged them: it put a vacancy (neutral, and +2) or a proton at each O, or a hydride beside each metal atom, relaxed, undid that and relaxed again, and kept any form that was over 0.04 eV lower with no O–O or metal–metal bond. A wider search can still find lower ones. A sputtered or ALD film isn't made so, and its structure may differ.", "known_errors": "Against PySCF's r²SCAN with all electrons in 11 small molecules, the gradients at In, Ga and Zn were on average 10 to 12% too small with the usual potentials, and 2 to 4% with semicore ones, which free the next s and p shells. With either they were about 4% too small at O, and 3% too large at H. In four cells of amorphous InGaZnO₄, semicore potentials raised In's by 10%, Ga's by 9% and Zn's by 4%. No value here is corrected for that. In five defects' cells with the usual potentials, a cutoff of 600 eV or four k-points moved an element's in r²SCAN by under 1% on average. No larger cell was tried, and no second code has repeated a film.", "lab_check": "Against seven measured couplings of Zn, Ga and O in crystalline oxides and hydroxides, r²SCAN's median miss was 20%, which misses our bar of 15%, LAK's 20% and HSE06's 18%. r²SCAN's were 20 to 26% too small at three Ga, 43% at the one Zn, and up to 17% too large at three O. With semicore potentials, which we tried afterwards, its median miss was 18%. We found none at In or H, or in a film.", "series": "Quadrupole couplings: single H atoms in oxygen vacancies in amorphous In–Ga–Zn oxide (In:Ga:Zn = 4:1:1)", "cell": {"name": "cell 4, site 168", "atoms_with_no_defect": "In48 Ga12 Zn12 O102", "side_Å": 13.05, "film's_density_g/cm³": 6.37}, "charge": "+1", "hydrogen_is": "H on metal", "metals_about_the_vacant_site_in_the_perfect_film": "In2GaZn", "atoms_within_4_Å_of_the_defect_or_described_below,_by_their_numbers_in_this_cell,_xyz_in_Å": "the vacant site: 0.16 -0.34 0.00; H 173: 0.00 0.00 0.00; In 0: 0.11 1.69 0.63; Ga 50: 1.79 -1.68 -0.36; O 168: 0.75 -2.19 1.01; In 38: -1.26 -1.85 0.75; Zn 70: -0.54 -0.46 -2.34; O 120: -1.08 -2.18 -1.60; O 72: 2.93 -0.15 -0.23; O 126: -1.39 2.31 -0.75; O 96: 1.50 -1.62 -2.17; O 139: -2.92 -0.84 0.01; O 146: 1.29 1.34 2.44; O 136: 0.38 1.08 -2.89; O 163: -1.34 -0.89 2.80; O 171: 1.52 2.83 -0.66; Zn 60: 2.94 0.61 1.71; In 42: -3.14 1.22 -0.91; In 2: 1.00 -0.71 3.50; O 121: -2.56 0.05 -2.63; In 21: 3.03 1.62 -1.42; O 92: -0.54 3.37 1.68; O 85: 2.86 -1.12 2.56; In 40: -0.09 3.06 -2.31; O 80: 3.17 -2.90 0.13", "nuclei": [{"nucleus": "²H of atom 173", "is": "an H on metal", "neighbours_(and_how_many_O_each_metal_has)": "In at 1.80 Å (4 O), In at 2.36 Å (5 O); nearest O at 2.52 and 2.80 Å", "C_Q_MHz": {"r²SCAN": 0.049, "LAK": 0.052, "HSE06": 0.05}, "η": {"r²SCAN": 0.11, "LAK": 0.1, "HSE06": 0.12}}, {"nucleus": "¹⁷O of atom 80", "is": "the most changed O within 4 Å", "neighbours_(and_how_many_O_each_metal_has)": "Ga at 1.90 Å (4 O), In at 2.15 Å (5 O), In at 2.26 Å (5 O), In at 2.30 Å (6 O)", "from_the_defect_Å": 3.95, "in_the_perfect_film": "Ga at 2.00 Å (6 O), In at 2.12 Å (6 O), In at 2.15 Å (5 O), In at 2.42 Å (6 O)", "moved_from_there_Å": 0.12, "in_the_perfect_film_in_r²SCAN": {"C_Q_MHz": -3.83, "η": 0.47}, "C_Q_MHz": {"r²SCAN": -2.85, "LAK": -2.67, "HSE06": -3.03}, "η": {"r²SCAN": 0.76, "LAK": 0.82, "HSE06": 0.69}}, {"nucleus": "¹¹⁵In of atom 0", "is": "the nearest metal to an H on metal", "neighbours": "O at 2.08, 2.13, 2.19 and 2.22 Å; H at 1.80 Å; nearest metal Zn at 3.04 Å", "from_the_defect_Å": 1.8, "in_the_perfect_film": "O at 2.10, 2.11, 2.11, 2.15 and 2.22 Å; nearest metal Zn at 3.03 Å", "moved_from_there_Å": 0.05, "in_the_perfect_film_in_r²SCAN": {"C_Q_MHz": 331, "η": 0.07}, "C_Q_MHz": {"r²SCAN": 364, "LAK": 358, "HSE06": 380}, "η": {"r²SCAN": 0.62, "LAK": 0.64, "HSE06": 0.62}}], "other_atoms_within_4_Å": {"columns": "the atom (and its neighbours), its distance from the defect in Å, C_Q in MHz in the perfect film in r²SCAN, the same here in r²SCAN, LAK and HSE06, and η here in r²SCAN", "rows": ["Ga 50 (4 O, was 6 O) 2.14 13.9 -25.4 -25.5 -26.5 0.45", "O 168 (In2Ga, was In3Ga) 2.18 3.04 4.53 4.14 4.80 0.43", "In 38 (5 O and 1 H, was 6 O) 2.20 247 -261 -261 -274 0.70", "Zn 70 (5 O) 2.44 -25.5 -36.7 -37.3 -38.3 0.77", "O 120 (In3Zn) 2.74 1.92 1.62 1.51 1.73 0.19", "O 72 (In2GaZn) 2.78 -2.81 -2.42 -2.30 -2.56 0.92", "O 126 (In3Zn) 2.80 3.62 -3.70 -3.50 -3.90 0.76", "O 96 (In2GaZn) 2.85 -4.26 -4.34 -4.13 -4.51 0.87", "O 139 (In4) 3.04 2.51 2.50 2.31 2.64 0.41", "O 146 (In2Zn2) 3.06 1.04 -1.26 -1.19 -1.40 0.68", "O 136 (InGaZn, was In2GaZn) 3.11 2.94 3.51 3.28 3.67 0.58", "O 163 (In3Zn) 3.22 -2.91 -3.40 -3.24 -3.64 0.79", "O 171 (In3Zn) 3.28 1.45 2.07 1.92 2.18 0.31", "Zn 60 (4 O) 3.39 33.3 23.9 24.2 24.4 0.80", "In 42 (5 O) 3.49 -194 -191 -188 -201 0.85", "In 2 (6 O) 3.61 -329 -270 -268 -284 0.18", "O 121 (In3Zn) 3.67 2.62 -2.69 -2.48 -2.91 0.77", "In 21 (4 O) 3.72 -149 -226 -223 -240 0.63", "O 92 (InGaZn2) 3.80 2.32 2.25 2.22 2.29 0.15", "O 85 (In2Zn2, was In2GaZn) 3.80 2.22 2.90 2.78 3.01 0.40", "In 40 (6 O) 3.83 -159 213 211 225 0.97"]}, "run_times": ["r²SCAN ground state, with core levels and field gradients, in VASP, 2 runs (174 atoms): 749 to 1,207 s each on 16 vCPUs (AMD EPYC).", "LAK ground state, with core levels and field gradients, in VASP (174 atoms): 631 s on 16 vCPUs (Intel Xeon).", "HSE06 ground state, with core levels and field gradients, in VASP (174 atoms): 3,074 s on 16 vCPUs (AMD EPYC)."]}